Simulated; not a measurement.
{"formula": "Sc3MoO6", "space_group": "R-3", "property": "a calculation that gave no result", "of": {"calculation": "a search for hops corrected by DFT", "settings": {"ion": "O", "by": "interstitial", "directions": 1}}, "method": {"name": "a search for hops corrected by DFT, for the crystal as relaxed in r²SCAN+U (U = 2.7 eV on Mo)", "program": "UPET 0.3.1, and our DFT code"}, "notes": ["The remaining notes are on the crystal's structure and ground state.", "In r²SCAN+U, our DFT code puts Mo₂O₃, of which our lists have no measured sample, 0.2 eV per Mo below a mixture of Mo and MoO₂, with the metal at its fitted energy. VASP, whose U acts on other orbitals, puts it 0.1 eV above. So the energy of a reaction in which trivalent Mo changes its valence is unsure by a few tenths of an eV per Mo, which can bear on the energy above the hull.", "The gap in r²SCAN+U may be too narrow, but a U on Mo or W can also open a gap in a crystal that is really a metal.", "r²SCAN+U can choose the wrong magnetic order, or give one to a crystal that really has none."], "structure": {"cell": {"a": 8.915, "c": 10.51}, "sites": [["Sc", "18f", 0.0404, 0.2658, 0.2083], ["Mo", "3a", 0, 0, 0], ["Mo", "3b", 0, 0, 0.5], ["O", "18f", 0.0213, 0.218, 0.4005], ["O", "18f", 0.0273, 0.1875, 0.8674]], "relaxed_in": "r²SCAN+U (U = 2.7 eV on Mo)", "starting_structure": "a calculated one from the Alexandria database"}, "ground_state": {"method": "r²SCAN+U", "program": "our DFT code", "energy_above_hull_meV_per_atom": 18, "magnetic_order": "antiferromagnetic"}, "notes_on_the_results": {"notes": ["No barrier is given for interstitial O, since one candidate hop's saddle wasn't reached or wasn't sought, and the learned potential's rough energy halfway along it, 0.61 eV in this supercell, leaves open that this hop gives a lower path, once 0.43 eV is allowed for that energy's error. The search ran in the learned potential PET-OMat, in a supercell of 80 atoms that repeats every 8.9 Å, with the crystal's lattice held. The interstitial is made by adding O²⁻, against a uniform background charge. As the potential relaxes it in this supercell, without DFT, the interstitial can rest in several forms. Form A is at (0.00, 0.00, 0.29), with 1 Mo at 2.05 Å, 3 Sc at 2.15 Å and 6 O at 2.40 to 2.55 Å. Form B, which is 0.61 eV higher, is at (0.37, 0.22, 0.34), with 1 Mo at 2.08 Å, 3 Sc at 2.18 to 2.32 Å and 4 O at 2.27 to 2.61 Å. Form C, which is 0.69 eV higher, is a pair of O atoms 2.33 Å apart that share one O1 site. Form D, which is 1.26 eV higher, is a pair of O atoms 2.36 Å apart that share one O2 site. Form E, which is 1.31 eV higher, is at (0.25, 0.22, 0.30), with 4 Sc at 2.02 to 2.36 Å, 2 Mo at 2.96 to 3.35 Å, 5 O at 2.33 to 2.60 Å and 1 more O at 2.73 Å. In r²SCAN+U, form A is the lowest, and form E is 0.64 eV higher. Energies are counted from the interstitial's lowest form, and the potential's values, in the same supercell, are in brackets. Those values, all of the potential's other figures below and the lengths of the hops come from structures that the potential relaxed and DFT didn't. The interstitial's hops calculated in r²SCAN+U are one from form E to form C, in which 2 atoms move, but not in step, by 0.92 and 0.76 Å, with its saddle at 0.64 eV (1.40); one from form B to form E, of 2.70 Å, at 0.64 eV (1.40). The potential's own energies, on structures that it relaxed and DFT didn't, give 1.40 eV in this supercell. Taken as they stand, DFT's give a path in the ab plane at 0.64 eV. That figure fails a check, so it may be far off, and doesn't count as a value. The path also needs 2 other kinds of hop, with lower saddles, which only the potential calculated. In the supercell the potential has 1.40 eV for the saddle that limits its own easiest path, and on the same structures, with no atom moved, a second potential, MACE-MPA-0, has 0.93 eV."]}, "run_times": {"this_calculation": ["The learned potential PET-OMat, relaxations and nudged elastic bands for an interstitial's hops, then single points of the smaller cell in MACE-MPA-0 (81 atoms, at least 16 paths, minima and saddles relaxed again with 321 atoms): 87 min on 16 vCPUs (AMD EPYC).", "The learned potential PET-OMat, finite-difference Hessian to precondition DFT's steps, 4 runs (81 atoms): 53 to 62 s each on 4 vCPUs (AMD EPYC), summing to 3.8 min.", "Our DFT code, r²SCAN+U single point, 16 runs (81 atoms, 1 k-point, spin-polarised, charged cell): 34 to 96 s each on 4 vCPUs (AMD EPYC), summing to 13 min.", "Together these used 24 vCPU-hours."]}}